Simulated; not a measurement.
{"formula": "KNiUTe3", "space_group": "Cmcm", "property": "electric field gradients and quadrupole couplings", "method": {"name": "r²SCAN+rVV10", "program": "our DFT code", "known_error": "In our tests on 74 crystals, none a known magnet or with a U, 83 quadrupole couplings lay typically 10% from the measured ones, but small ones can be far off, and in four salts with nearly degenerate d orbitals Fe's Mössbauer splittings were mostly 1.6 to 3 times too large."}, "notes": ["The gradients are for atoms at rest. Vzz is the tensor's principal value of largest size. A coupling is the size of eQVzz/h, for the isotope's tabulated quadrupole moment Q (Stone, IAEA, INDC(NDS)-0833, 2021). A site's number counts its element's sites in the structure's order.", "Spin–orbit coupling is left out, which can move the gradients at and beside U and Te. In our tests it moved some heavy elements' by next to nothing, and Bi's in Bi₂Se₃ by over half.", "The gradient at Ni is less sure than the known error says. In our repeats of gradients over 0.3 × 10²¹ V/m² that passed our other checks, our DFT code's and VASP's sizes differed by over a quarter at 17 of 48 sites of Ni and 12 of 44 of Ir, against 4% of all others.", "The gradients are those of the magnetic state, whose order, uneven filling of the orbitals or slight distortion can give a site a gradient or an asymmetry that the structure's symmetry forbids. Where it makes a site's atoms differ, the largest is given. An NQR line leaves out the hyperfine field of that order, which would split it.", "The remaining notes are on the crystal's structure and ground state.", "A partly filled 5f shell has several states in r²SCAN, and a calculation can end in one that is up to 0.1 eV per atom above the lowest, with another gap and another ranking of the magnetic orders. In our tests, r²SCAN's volumes for metals with moments on uranium ran from 4% too small to 7% too large.", "DFT can miss strong correlation in the 5f bands of uranium, so the real states at the Fermi level may be quite different.", "r²SCAN+rVV10 can give a metal moments that are too large, or that the real one lacks, and can choose the wrong order."], "caution": "Some of these results are doubtful; see the notes after them.", "values": {"sites": {"K": {"Vzz_1e21_V_per_m2": 0.23, "asymmetry": 0.94, "Vzz_axis": "along c", "isotope": "39K", "quadrupole_coupling_size_MHz": 0.337, "highest_NQR_line_MHz": 0.192}, "Ni": {"Vzz_1e21_V_per_m2": -4.92, "asymmetry": 0.75, "isotope": "61Ni", "quadrupole_coupling_size_MHz": 19.3, "highest_NQR_line_MHz": 10.5}, "U": {"Vzz_1e21_V_per_m2": null}, "Te1": {"Vzz_1e21_V_per_m2": -18.1, "asymmetry": 0.69}, "Te2": {"Vzz_1e21_V_per_m2": 16.1, "asymmetry": 0.0}}}, "structure": {"cell": {"a": 4.227, "b": 15.414, "c": 11.368}, "sites": [["K", "4c", 0, 0.2564, 0.25], ["Ni", "4c", 0, 0.5335, 0.25], ["U", "4a", 0, 0, 0], ["Te", "4c", 0, 0.9363, 0.25], ["Te", "8f", 0, 0.3663, 0.5684]], "relaxed_in": "r²SCAN+rVV10", "starting_structure": "a calculated one from the Open Quantum Materials Database"}, "ground_state": {"method": "r²SCAN+rVV10", "program": "our DFT code", "energy_above_hull_meV_per_atom": 35, "magnetic_order": "antiferromagnetic", "kind_of_order_is_decided_in_this_method": false}, "notes_on_the_results": {"notes": ["In 10²¹ V/m², Vzz comes out as −7.31 (asymmetry 0.96) at U. That isn't given as a value, since the f shell may be partly filled, and this calculation can't be relied on for which of its orbitals are filled.", "At Ni, Te1 and Te2, a coarser mesh of k-points may change the gradient by up to a quarter, or by 0.04 × 10²¹ V/m² where it is small.", "Where the asymmetry is near 1, Vzz's sign and axis say little.", "The remaining notes are on the crystal's structure and ground state.", "The ground state's moments on uranium are the spins alone, without the orbital moments that spin–orbit coupling brings. The real moments on uranium, and their order, may be quite different, and in many such metals they vanish.", "The magnetic order is undecided, since the lowest states are too close to rank with confidence."]}, "run_times": {"this_property": ["Our DFT code, r²SCAN+rVV10 single point with electric field gradients, 2 runs (24 atoms, spin-polarised): 2.3 min (144 k-points) and 11 min (240 k-points) on 16 vCPUs."]}}